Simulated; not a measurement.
{"formula": "Y8PtAu2", "space_group": "C2/m", "property": "relaxed structure and formation energy", "method": {"name": "r²SCAN", "program": "our DFT code", "known_error": "On alloys and other crystals with few anions or none in our tests, it missed measured formation enthalpies by 0.05 eV per atom and volumes by 1.5% on average. Its competing phases and elements may have used any of our builds. Put on one zero, their energies agreed within 0.13 meV per atom in nine of ten, but about one magnetic run in fifty ended in another state."}, "notes": ["In our tests the cohesive energies of 22 transition metals missed by 0.4 eV per atom on average, and a compound carries its elements' errors in proportion.", "The states at the Fermi level are averaged over about 0.1 eV.", "A label such as Y1 counts that element's sites, in the structure's order.", "The formation energy is relative to hcp Y (ferromagnetic in r²SCAN, unlike the real metal; the moments lower that metal by about 40 meV per Y atom), fcc Pt and fcc Au.", "Our list of phases has no other structure of this formula, so none was compared."], "structure": {"cell": {"a": 17.7, "b": 5.118, "c": 6.811, "beta": 104.54}, "sites": [["Y", "4i", 0.0883, 0, 0.4364], ["Y", "4i", 0.1628, 0, 0.97], ["Y", "4i", 0.2948, 0, 0.6747], ["Y", "4i", 0.4677, 0, 0.2126], ["Pt", "2a", 0, 0, 0], ["Au", "4i", 0.3111, 0, 0.2687]], "relaxed_in": "r²SCAN", "before_relaxation": {"source": "a guess, made by putting other elements into a known structure and scaling its cell", "space_group": "C2/m", "cell": {"a": 17.512, "b": 5.222, "c": 6.914, "beta": 108.49}, "sites": [["Y", "4i", 0.0931, 0, 0.4439], ["Y", "4i", 0.1662, 0, 0.9717], ["Y", "4i", 0.3024, 0, 0.6893], ["Y", "4i", 0.4705, 0, 0.2115], ["Pt", "2a", 0, 0, 0], ["Au", "4i", 0.3175, 0, 0.2898]]}}, "values": {"formation_energy_eV_per_atom": -0.603, "energy_above_hull_meV_per_atom": 59, "cohesive_energy_eV_per_atom": 4.74, "band_gap_eV": 0.0, "states_at_fermi_level_per_eV_per_atom": 0.64, "unenhanced_sommerfeld_coefficient_mJ_per_K2_per_mol_of_atoms": 1.51, "density_g_per_cm3": 7.23, "volume_Å3_per_atom": 27.15, "magnetic_order": "antiferromagnetic", "kind_of_order_is_decided_in_this_method": true, "net_moment_μB_per_formula_unit": 0.0, "formation_energy_with_spin_orbit_eV_per_atom": -0.619, "band_gap_with_spin_orbit_eV": 0.0, "states_at_fermi_level_with_spin_orbit_per_eV_per_atom": 0.63, "dimensions_of_bonding": 3, "is_polar": false, "nearest_neighbours_Å": {"Y–Au": 2.85, "Y–Pt": 2.94}, "neighbours": {"Y1": "1 Pt at 2.99 Å, 10 Y at 3.44 to 3.80 Å and 2 Au at 3.46 Å", "Y2": "3 Au (1 at 2.89 and 2 at 3.13 Å), 1 Pt at 2.94 Å and 7 Y at 3.45 to 3.73 Å", "Y3": "3 Au (1 at 2.85 and 2 at 3.25 Å) and 8 Y at 3.45 to 3.61 Å", "Y4": "1 Au at 2.89 Å, 2 Pt at 3.06 Å and 8 Y at 3.37 to 3.80 Å", "Pt": "8 Y (2 at 2.94, 2 at 2.99 and 4 at 3.06 Å) [cube]", "Au": "9 Y at 2.85 to 3.46 Å"}, "lowest_mixture_of_other_formulas": [{"formula": "Y2Au", "space_group": "Pnma", "share_of_atoms": 0.545, "formation_energy_eV_per_atom": -0.709, "structure_is_from": "the Materials Project"}, {"formula": "Y3Pt", "space_group": "Pnma", "share_of_atoms": 0.364, "formation_energy_eV_per_atom": -0.756, "structure_is_from": "the Materials Project"}, {"formula": "Y", "share_of_atoms": 0.091}], "energy_above_that_mixture_meV_per_atom": 59}, "notes_on_the_results": {"notes": ["DFT reaches this structure both by itself and after a learned potential has taken the relaxation's first steps. No distortion of lower symmetry was looked for, except any that an order of spins or orbitals brings, so the crystal may be unstable against one.", "The values with spin–orbit coupling rest on a further run, with no atom moved and the spins started along c. All the others leave it out. In our tests on six compounds, our DFT code and VASP differed by 0.01 eV per atom on average in the coupling's effect on the formation energy. The coupling's change in the states at the Fermi level is only rough, above all near a band's edge, since its tetrahedra aren't corrected for the bands' curvature.", "The hull is built from a list of measured and predicted phases of these elements, in the same method. Most of those were relaxed by a learned potential and then loosely by DFT, which in a few left the potential's cell as it was. Unlike the crystal, the competing phases and elements weren't searched for opposed orders of spins that no one atom holds, which could lower some of them.", "Each spin is spread over several atoms or lies between them. The spin density's absolute value adds up to 1.37 μB per formula unit, and the moments within atomic spheres, without their signs, to 0.43. The state that counts as parallel spins has a net moment of 0.75 μB per formula unit, though part of that state's own spin density is opposed, so that its absolute value adds up to 1.20. DFT often gives a metal weak moments that the real one lacks, so this one's may not be real."]}, "run_times": {"relaxation_and_ground_state": ["The learned potential PET-MAD, first guess at the structure, which DFT may not use (11 atoms): 14 s on 4 vCPUs (AMD EPYC).", "Our DFT code, r²SCAN single point, 2 runs (11 atoms, 36 k-points, spin-polarised): 26 to 33 s each on 4 vCPUs (AMD EPYC).", "Our DFT code, r²SCAN single point, 13 runs: from 9 s (11 atoms, 196 k-points, light settings) to 2.1 min (22 atoms, 98 k-points, spin-polarised, light settings) on 16 vCPUs (AMD EPYC), summing to 8.3 min.", "Our DFT code, r²SCAN relaxation, 3 runs (11 atoms): from 17 s (144 k-points, 6 steps) to 58 s (144 k-points, spin-polarised, 7 steps) on 16 vCPUs (AMD EPYC), summing to 96 s.", "Our DFT code, r²SCAN single point, 14 runs (spin-polarised): from 29 s (11 atoms, 64 k-points, light settings) to 15 min (22 atoms, 160 k-points) on 4 vCPUs (Intel Xeon), summing to 52 min.", "Our DFT code, r²SCAN single point with band energies (22 atoms, 160 k-points, bands at 136 k-points, spin-polarised): 2.2 min on 16 vCPUs (Intel Xeon).", "Our DFT code, r²SCAN single point with density of states (22 atoms, 36 k-points, 288-point k-mesh for the density of states, spin-polarised): 1.7 min on 16 vCPUs (Intel Xeon).", "Our DFT code, r²SCAN+SOC single point with density of states, 3 runs (22 atoms, 36 k-points, 288-point k-mesh for the density of states): 28 to 57 min each on 16 vCPUs (Intel Xeon), summing to 1.9 h.", "Together these used 38 vCPU-hours."]}}